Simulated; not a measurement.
{"formula": "Ta5Nb4Au", "space_group": "P4/mmm", "property": "plasma frequency and Fermi velocity", "method": {"name": "r²SCAN", "program": "The DFT code and BoltzTraP2 26.3.1", "known_error": "In our tests on 28 metals, its plasma frequencies missed the measured ones by 13% in the median and were mostly too high, most of all in the magnets Fe and FeSn, at 1.7 and 2.6 times the measured."}, "notes": ["BoltzTraP2 interpolated the bands from 768 irreducible k-points. The sums over the Fermi surface are at 300 K, without spin–orbit coupling. The plasma frequency is Drude's, unscreened. All electrons are taken to have one mean free path λ, which isn't calculated. Correlations that make electrons heavier are left out."], "structure": {"cell": {"a": 3.331, "c": 16.17}, "sites": [["Ta", "1a", 0, 0, 0], ["Ta", "2g", 0, 0, 0.2044], ["Ta", "2g", 0, 0, 0.3975], ["Nb", "2h", 0.5, 0.5, 0.1002], ["Nb", "2h", 0.5, 0.5, 0.3039], ["Au", "1d", 0.5, 0.5, 0.5]], "relaxed_in": "r²SCAN", "starting_structure": "a calculated one from the Alexandria database"}, "values": {"plasma_frequency_eV": 5.62, "rms_fermi_velocity_1e5_m_per_s": 4.7, "resistivity_times_mean_free_path_1e-16_ohm_m2": 7.75, "lowest_plasma_frequency_eV": 4.28, "highest_plasma_frequency_eV": 6.18, "resistivity_times_mean_free_path_along_best_axis_1e-16_ohm_m2": 6.37, "resistivity_times_mean_free_path_along_worst_axis_1e-16_ohm_m2": 13.7}, "ground_state": {"method": "r²SCAN", "program": "dft", "energy_above_hull_meV_per_atom": 48, "magnetic_order": "none"}, "notes_on_the_results": {"notes": ["The plasma frequency is 6.18 eV in the ab plane and 4.28 along c, with a root mean square of 5.62. On their own k-mesh, these sums have 0.98 states per eV and atom at the Fermi level.", "The resistivity times λ is 6.37 × 10⁻¹⁶ Ω m² in the ab plane and 13.7 along c, with a harmonic mean of 7.75."]}, "run_times": {"this_property": ["r²SCAN single point with band energies (10 atoms, 288 k-points, bands at 56 k-points): 22 s on 4 vCPUs (AMD EPYC).", "r²SCAN single point with band energies, 6 runs (10 atoms, 288 k-points): from 8 s (bands at 128 k-points) to 25 s (bands at 304 k-points) on 16 vCPUs, summing to 1.8 min.", "BoltzTraP2, band interpolation and Boltzmann transport, 4 runs (10 atoms, 13 bands): from 6 s (56 irreducible k-points) to 13 s (768 irreducible k-points) on 4 vCPUs (AMD EPYC), summing to 33 s.", "Together these used 32 vCPU-minutes."]}}